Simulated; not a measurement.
{"formula": "ZrTiCo11", "space_group": "Imm2", "property": "magnetic moments under pressure", "method": {"name": "r²SCAN, from cells of slightly less and more volume with the shape and atoms relaxed, at 0 K", "program": "dft", "known_error": "In our tests of r²SCAN on three strongly magnetic metals, the net moment's fall with pressure was within 12% of the measured one in two of them, but three times too small in YFe₂, and in 29 crystals whose d ln m/d ln V was 1 or more, another meta-GGA found no magnetic order in half, and typically differed by a factor of two in the rest."}, "notes": ["The remaining notes are on the crystal's structure and ground state.", "r²SCAN puts the magnetic metals Cr, Fe and Co too low in energy beside many of their compounds, so one that has been made can seem unstable, most of all where that element is among its competing phases.", "r²SCAN can give a metal moments that are too large, or that the real one lacks, and can choose the wrong order."], "values": {"log_moment_slope_with_log_volume": 0.72, "hydrostatic_bulk_modulus_GPa": 190}, "structure": {"cell": {"a": 4.61, "b": 8.248, "c": 8.26}, "sites": [["Zr", "2a", 0, 0, 0], ["Ti", "2a", 0, 0, 0.3735], ["Co", "2a", 0, 0, 0.662], ["Co", "2b", 0, 0.5, 0.286], ["Co", "2b", 0, 0.5, 0.7226], ["Co", "4d", 0, 0.2819, 0.5095], ["Co", "4d", 0, 0.3566, 0.0092], ["Co", "8e", 0.2482, 0.2461, 0.7554]], "relaxed_in": "r²SCAN", "starting_structure": "a calculated one, made by putting other elements into a structure from the Materials Project or the Crystallography Open Database and relaxing it with the learned potential PET-OMat"}, "ground_state": {"method": "r²SCAN", "program": "dft", "energy_above_hull_meV_per_atom": 26, "magnetic_order": "ferromagnetic"}, "notes_on_the_results": {"notes": ["With 2% less and more volume (steps of 0.02 in ln V), and the shape and atoms relaxed, in the same magnetic order, the pressure changes by +3.97 and −3.64 GPa, which is a bulk modulus of 190 GPa. Each 1% of volume changes a by 0.31%, b by 0.34% and c by 0.35%.", "The integral of the spin density's size, which is 1.78 μB per atom, changes by −1.46% when squeezed and by +1.41% when stretched, so d ln m/d ln V is 0.72. The net moment changes by −0.202 and +0.178 μB per formula unit."]}, "run_times": {"this_property": ["r²SCAN relaxation in a fixed cell, 6 runs (13 atoms, 540 k-points, spin-polarised): from 93 s (3 steps) to 3.8 min (4 steps) on 16 vCPUs (Intel Xeon), summing to 15 min."]}}